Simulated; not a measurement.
{"formula": "Cs3Cu2Cl7", "space_group": "Ccce", "property": "refractive index and optical absorption", "method": {"name": "r²SCAN+rVV10 by independent particles, moved to HSE06's gap, without excitons, local fields, phonons or spin–orbit coupling", "program": "dft", "known_error": "We have no test on magnets, and in our tests on 54 other crystals with direct gaps over 1.2 eV, it missed the refractive index measured below the gap by 3% on average."}, "notes": ["The onsets share the error of HSE06's gap. In our tests on 44 magnetic insulators of 3d metals, HSE06 missed the measured gap, mostly an edge of absorption, by 0.7 eV on average, and was usually too wide.", "Coordinates of k are in the reciprocal axes of the conventional cell.", "The remaining notes are on the crystal's structure and ground state.", "Without a U, the gap in r²SCAN+rVV10 of a compound with moments on an open d shell can be several times too narrow.", "r²SCAN+rVV10 can choose the wrong magnetic order, or give one to a crystal that really has none."], "caution": "Some of these results are doubtful; see the notes after them.", "values": {"refractive_index_at_long_wavelengths": 1.93, "electronic_permittivity": 3.74, "refractive_index_at_589_nm": 2.13, "refractive_index_at_589_nm_by_polarisation": {"along a": 1.99, "along b": 2.37, "along c": 1.99}, "birefringence_at_long_wavelengths": 0.218, "birefringence_at_589_nm": 0.383, "abbe_number": null, "onset_of_direct_absorption_at_1_per_μm_eV": 2.65, "onset_above_band_gap_eV": 0.05, "onset_of_direct_absorption_at_10_per_μm_eV": 2.85, "direct_absorption_at_589_nm_per_μm": 0, "efficiency_of_an_ideal_solar_cell_0.5_μm_thick_by_direct_absorption_percent": 9.7}, "structure": {"origin_choice": 2, "cell": {"a": 7.273, "b": 25.672, "c": 7.273}, "sites": [["Cs", "4a", 0, 0.25, 0.25], ["Cs", "8f", 0, 0.0693, 0.25], ["Cu", "8f", 0, 0.6566, 0.25], ["Cl", "4b", 0, 0.25, 0.75], ["Cl", "8f", 0, 0.5654, 0.25], ["Cl", "16i", 0.2177, 0.1584, 0.5323]], "relaxed_in": "r²SCAN+rVV10", "starting_structure": "a guess, made by putting other elements into another crystal's structure, and relaxing or resizing it with learned potentials"}, "ground_state": {"method": "r²SCAN+rVV10", "program": "dft", "energy_above_hull_meV_per_atom": 0, "magnetic_order": "antiferromagnetic"}, "notes_on_the_results": {"notes": ["Every transition is moved up by 1.67 eV, which makes the least direct gap 2.60 eV, as in HSE06. That is also its band gap.", "The transition across r²SCAN+rVV10's least direct gap, at the zone-boundary point k = (0, 1, 0), is forbidden or nearly so: its Kane energy 2|p|²/m is under 0.01 eV. No transition at that point up to 3.0 eV higher has a mean Kane energy of 1 eV.", "The polarisations' onsets lie close together: their spread, from where one reaches 1 per μm to where all do, is 0.05 eV.", "Up to 10 eV, the mean ε₂, smoothed by 0.1 eV, has peaks of 6.8 at 3.1 eV and 1.6 at 5.7 eV.", "The mean index rises by 0.3154 from 656 to 486 nm, for an Abbe number of 3.6, which doesn't count, since the crystal absorbs at or near those wavelengths.", "Sunlight (AM1.5G) offers 5.1 mA/cm² above the band gap of 2.60 eV, of which a film 500 nm thick on a mirror, with no reflection at its front, absorbs 4.6. With only the radiative loss of a perfect absorber with that gap, a film's efficiency would be 9.7%. That is as uncertain as the absorption near the edge.", "The shift exceeds the gap that it corrects, so the strength of the absorption near the edge is uncertain. Where that absorption is strong, the index is uncertain too, even at long wavelengths. In a magnet one shift for all transitions is crude, and those within an ion's own shell, which colour many such crystals, are missing."]}, "run_times": {"this_property": ["HSE06 single point with band energies (24 atoms, 15 k-points, bands at 7 k-points, spin-polarised): 2.2 min on 32 vCPUs (Intel Xeon).", "r²SCAN+rVV10 single point with independent-particle optics (24 atoms, 75 k-points, 234 bands, k·p interpolation between the k-points, spin-polarised): 3.6 min on 16 vCPUs (Intel Xeon).", "r²SCAN+rVV10 single point with independent-particle optics (24 atoms, 75 k-points, 1 k-point for the optics, 37 empty bands, spin-polarised): 3.8 min on 16 vCPUs (Intel Xeon).", "Together these used 3.1 vCPU-hours."]}}